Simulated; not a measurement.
{"subject": "Diffusion of Ni along the coincidence interface of Cu(111) with Si-terminated 3C-SiC(111)", "series": ["Solutes and the host's own atoms diffusing along the coincidence interface of Cu(111) with Si-terminated 3C-SiC(111), in which the moving element changes", "Diffusion of Ni along interfaces of Cu (fcc), in which the liner or cap changes"], "method": "Plane-wave PAW r²SCAN, at a cutoff of 480 eV, with no spin–orbit coupling, zero-point energy, tunnelling or entropy. The periodic cell has 163 sites and one defect, 9.1 Å from its images. Its size is fixed, as are the atoms at its second interface, 14.4 Å away through the Cu and 10.3 Å on the other side. The perfect crystal's cell has 108 sites, and meshes that are about as dense. A learned potential proposed the defect's forms and the hops between them, some of several atoms at once, from 4.5 Å into the Cu, where heights are negative, to 1.0 Å beyond the interface. The guest wasn't tried on the sites of the SiC or inside that, where it may lie lower. An optimiser of ours then relaxed on r²SCAN's forces the forms that might be lowest, and the forms and saddles of the lowest routes, aiming at 0.03 eV/Å, on 6 k-points and with a Gaussian smearing of 0.25 eV. It passed by those of the host's hops that the potential, corrected by the case's DFT results, put about 0.3 eV or more under their route's top. For some lesser hop it found only a path that stays under the route's top, and no saddle. Hops in which atoms pass from site to site in a ring round the cell were left out. Each relaxed hop was traced from end to end, in steps that move no atom by more than about 1 Å, so a short one may have no points but its ends and its top. No frequencies were calculated. Each energy is a single point on 34 k-points, with a search for lower electronic states, extrapolated from a smearing of 0.15 eV. There the program solves a few k-points and interpolates to the rest, and the search's trials take a coarser mesh. The other methods are such single points on r²SCAN's deciding structures, on 34 k-points, scaled to their own volume of Cu: PBEsol (390 eV, lengths × 0.9964) and RPBE (390 eV, lengths × 1.0269). Lengths, charges and moments are r²SCAN's. A route is a chain of hops that carries Ni on without end, at least partly along the named direction, and its migration barrier is its highest point over that defect's lowest form. A guest and its vacancy or extra atom travel together, within about half the cell's width, so routes on which they part are left out. Each activation energy counts from the lowest state in its own cell, so where the interface binds the mover it can have a higher one than the crystal and still carry more. An activation energy adds the cost of forming that defect from the lowest state of Ni in the same cell, with the host's atoms taken from or given to the perfect crystal.", "known_errors": "In random cases without a gap, a second search, twice as hard and on another potential, changed the easiest direction's value by 0.03 eV on average (2% of the mean value), and by over 0.1 eV in 4 of 32, and the other direction's by 0.02 eV on average (1% of the mean value), and by over 0.1 eV in 3 of 32. In tests, mostly of metals' grain boundaries, a new search in a cell of about twice the area changed the easiest direction's value by 0.15 eV on average (8% of the mean value), and by over 0.1 eV in 7 of 12, and the other direction's by 0.13 eV on average (6% of the mean value), and by over 0.1 eV in 3 of 11. One ordered boundary or interface at 0 K isn't a real one, which is more disordered and has many routes.", "lab_check": "This sort missed its lab check, of activation energies along wires' interfaces. Differences between liners or caps were off by 0.39 eV, or 128% of their measured size. Real liners and caps are often amorphous, and ours are crystals.", "clean_interface": {"method": "r²SCAN", "surface_cells_of_wire_and_partner": [13, 9], "angle_between_their_shortest_lattice_vectors_deg": 13.9, "wire_strain_percent": 0, "partner_principal_strains_percent": [-1.4, -1.4], "wire_thickness_A": 14.4, "partner_thickness_A": 10.3, "wire_atoms_in_a_full_layer": 13, "wire_atoms_added_at_the_interface": 0, "wires_outer_layers": [{"atoms": 13, "spacing_from_the_partners_first_layer_A": 2.2}], "pairs_across_the_interface": {"Cu-C": {"shortest_A": 2.81}, "Cu-Si": {"shortest_A": 2.33, "within_2.92_A": {"pairs_per_nm2": 26.4, "mean_A": 2.55}}}, "work_of_separation_J_m2": 3.3, "work_of_parting_one_layer_within_the_wire_J_m2": 2.95, "found_by": "learned potentials' searches over translations and the number of the wire's atoms, with the lowest forms relaxed in r²SCAN. The orientation and termination were chosen, and the interface was kept sharp."}, "in_the_perfect_crystal": [{"defect": "Ni on a site", "searched": {"PET-MAD": {"starts": 5, "forms": 1}, "r²SCAN": {"forms": 1}}, "forms": [{"form": "A", "Ni": {"neighbours_A": {"Cu": [2.51, 2.51, 2.51, 2.51, 2.52, 2.52, 2.52, 2.52, 2.52, 2.52, 2.52, 2.52]}, "next_atom_beyond_those_A": 3.57, "Voronoi_volume_A3": 11.3, "from_the_nearest_Cu_site_A": 0.0, "Bader_charge_e": -0.08, "moment_muB": -0.0}, "over_the_lowest_form_eV": {"r²SCAN": 0.0}}], "lowest_form_over_the_lowest_state_of_Ni_here_eV": {"r²SCAN": 0.0, "PBEsol": 0.0, "RPBE": 0.0}}, {"defect": "Ni in place of Cu, with one Cu vacancy", "searched": {"PET-MAD": {"starts": 20, "forms": 6, "paths": 10}, "r²SCAN": {"forms": 6, "paths": 2}}, "forms": [{"form": "A", "Ni": {"neighbours_A": {"Cu": [2.51, 2.51, 2.51, 2.51, 2.51, 2.51, 2.51, 2.51, 2.52, 2.52, 2.52, 2.52]}, "next_atom_beyond_those_A": 3.57, "Voronoi_volume_A3": 11.2, "from_the_nearest_Cu_site_A": 0.01, "Bader_charge_e": -0.09, "moment_muB": 0.0}, "emptiest_Cu_site_before_it_was_emptied": {"neighbours_A": {"Cu": [2.53, 2.53, 2.53, 2.53, 2.53, 2.53, 2.53, 2.53, 2.53, 2.53, 2.53, 2.53]}, "next_atom_beyond_those_A": 3.58, "Voronoi_volume_A3": 11.4}, "nearest_atom_to_that_site_now_A": 2.49, "Ni_to_that_A": 3.57, "over_the_lowest_form_eV": {"r²SCAN": 0.0}}, {"form": "B", "Ni": {"neighbours_A": {"Cu": [2.51, 2.51, 2.51, 2.51, 2.51, 2.51, 2.52, 2.52, 2.52, 2.52, 2.52, 2.54]}, "next_atom_beyond_those_A": 3.57, "Voronoi_volume_A3": 11.3, "from_the_nearest_Cu_site_A": 0.0, "Bader_charge_e": -0.08, "moment_muB": 0.0}, "emptiest_Cu_site_before_it_was_emptied": {"neighbours_A": {"Cu": [2.53, 2.53, 2.53, 2.53, 2.53, 2.53, 2.53, 2.53, 2.53, 2.53, 2.53, 2.53]}, "next_atom_beyond_those_A": 3.58, "Voronoi_volume_A3": 11.4}, "nearest_atom_to_that_site_now_A": 2.49, "Ni_to_that_A": 5.06, "over_the_lowest_form_eV": {"r²SCAN": 0.04}}, {"form": "C", "Ni": {"neighbours_A": {"Cu": [2.49, 2.49, 2.49, 2.49, 2.51, 2.51, 2.51, 2.51, 2.51, 2.51, 2.51]}, "next_atom_beyond_those_A": 3.56, "Voronoi_volume_A3": 11.9, "from_the_nearest_Cu_site_A": 0.0, "Bader_charge_e": -0.08, "moment_muB": -0.0}, "emptiest_Cu_site_before_it_was_emptied": {"neighbours_A": {"Cu": [2.53, 2.53, 2.53, 2.53, 2.53, 2.53, 2.53, 2.53, 2.53, 2.53, 2.53, 2.53]}, "next_atom_beyond_those_A": 3.58, "Voronoi_volume_A3": 11.4}, "nearest_atom_to_that_site_now_A": 2.48, "Ni_to_that_A": 2.53, "over_the_lowest_form_eV": {"r²SCAN": 0.09}}], "lowest_form_over_the_lowest_state_of_Ni_here_eV": {"r²SCAN": 1.14, "PBEsol": 1.24, "RPBE": 0.99}, "main_hops": [{"hop": 1, "between_forms": ["C", "C"], "atoms_that_move_A": [["Ni", 2.52]], "Ni_at_the_top": {"neighbours_A": {"Cu": [2.33, 2.33, 2.33, 2.33, 2.69, 2.7, 2.7, 2.7]}, "next_atom_beyond_those_A": 3.3, "Voronoi_volume_A3": 14.2, "Bader_charge_e": 0.02, "moment_muB": -0.0}, "top_over_its_two_ends_eV": {"r²SCAN": [1.05, 1.05]}, "top_over_the_lowest_form_eV": {"r²SCAN": 1.14}}], "lowest_route_in_any_direction": {"hops_in_a_repeat": 5, "repeat_A": 2.53, "highest_hop": 1, "migration_barrier_eV": {"r²SCAN": 1.14, "PBEsol": 1.14, "RPBE": 0.99}}}, {"defect": "Ni as an interstitial, or on a site beside an interstitial Cu atom", "not_calculated": "The learned potential put this defect's forms, and any routes that it found, over 1 eV above another's."}], "at_the_interface": [{"defect": "Ni on a site", "searched": {"PET-MAD": {"starts": 26, "forms": 10}, "r²SCAN": {"forms": 6}}, "forms": [{"form": "A", "Ni": {"height_A": -0.69, "neighbours_A": {"Si": [2.43, 2.46, 2.66], "C": [2.44], "Cu": [2.51, 2.52, 2.54, 2.56, 2.58, 2.63, 2.8, 2.8, 2.84]}, "next_atom_beyond_those_A": 3.74, "Voronoi_volume_A3": 12.2, "from_the_nearest_Cu_site_A": 0.39, "Bader_charge_e": -0.07, "moment_muB": -0.0}, "over_the_lowest_form_eV": {"r²SCAN": 0.0}}, {"form": "B", "Ni": {"height_A": -1.23, "neighbours_A": {"Si": [2.27], "Cu": [2.47, 2.47, 2.47, 2.51, 2.51, 2.51, 2.51, 2.52, 2.52]}, "next_atom_beyond_those_A": 3.45, "Voronoi_volume_A3": 11.6, "from_the_nearest_Cu_site_A": 0.01, "Bader_charge_e": -0.36, "moment_muB": -0.0}, "over_the_lowest_form_eV": {"r²SCAN": 0.01}}, {"form": "C", "Ni": {"height_A": -1.1, "neighbours_A": {"Si": [2.3], "Cu": [2.48, 2.49, 2.5, 2.5, 2.5, 2.53, 2.54, 2.58, 2.59]}, "next_atom_beyond_those_A": 3.03, "Voronoi_volume_A3": 12.0, "from_the_nearest_Cu_site_A": 0.04, "Bader_charge_e": -0.23, "moment_muB": 0.0}, "over_the_lowest_form_eV": {"r²SCAN": 0.04}}], "lowest_form_over_the_lowest_state_of_Ni_here_eV": {"r²SCAN": 0.0, "PBEsol": 0.0, "RPBE": 0.0}}, {"defect": "Ni in place of Cu, with one Cu vacancy", "searched": {"PET-MAD": {"starts": 240, "forms": 208, "paths": 259}, "r²SCAN": {"forms": 27, "paths": 12, "further_tops_looked_at": 6}}, "forms": [{"form": "A", "Ni": {"height_A": -0.77, "neighbours_A": {"Si": [2.46, 2.48, 2.79], "Cu": [2.52, 2.52, 2.53, 2.58, 2.58, 2.6, 2.7, 2.75, 2.77], "C": [2.55]}, "next_atom_beyond_those_A": 3.72, "Voronoi_volume_A3": 12.2, "from_the_nearest_Cu_site_A": 0.3, "Bader_charge_e": -0.07, "moment_muB": -0.0}, "emptiest_Cu_site_before_it_was_emptied": {"height_A": -1.07, "neighbours_A": {"Cu": [2.47, 2.51, 2.51, 2.54, 2.55, 2.56, 2.57, 2.57, 2.58], "Si": [2.6, 2.74]}, "next_atom_beyond_those_A": 3.11, "Voronoi_volume_A3": 12.4}, "nearest_atom_to_that_site_now_A": 2.38, "Ni_to_that_A": 4.22, "over_the_lowest_form_eV": {"r²SCAN": 0.0}}, {"form": "B", "Ni": {"height_A": -0.79, "neighbours_A": {"Si": [2.41, 2.59, 2.78], "Cu": [2.5, 2.53, 2.56, 2.56, 2.56, 2.59, 2.72, 2.72, 2.74], "C": [2.58]}, "next_atom_beyond_those_A": 3.71, "Voronoi_volume_A3": 12.2, "from_the_nearest_Cu_site_A": 0.26, "Bader_charge_e": -0.07, "moment_muB": -0.0}, "emptiest_Cu_site_before_it_was_emptied": {"height_A": -1.07, "neighbours_A": {"Cu": [2.47, 2.51, 2.51, 2.54, 2.55, 2.56, 2.57, 2.57, 2.58], "Si": [2.6, 2.74]}, "next_atom_beyond_those_A": 3.11, "Voronoi_volume_A3": 12.4}, "nearest_atom_to_that_site_now_A": 2.33, "Ni_to_that_A": 4.55, "over_the_lowest_form_eV": {"r²SCAN": 0.02}}, {"form": "C", "Ni": {"height_A": -1.08, "neighbours_A": {"Si": [2.31], "Cu": [2.5, 2.5, 2.5, 2.51, 2.53, 2.54, 2.55, 2.58, 2.58]}, "next_atom_beyond_those_A": 2.98, "Voronoi_volume_A3": 12.1, "from_the_nearest_Cu_site_A": 0.11, "Bader_charge_e": -0.21, "moment_muB": 0.0}, "emptiest_Cu_site_before_it_was_emptied": {"height_A": -1.07, "neighbours_A": {"Cu": [2.47, 2.51, 2.51, 2.54, 2.55, 2.56, 2.57, 2.57, 2.58], "Si": [2.6, 2.74]}, "next_atom_beyond_those_A": 3.11, "Voronoi_volume_A3": 12.4}, "nearest_atom_to_that_site_now_A": 2.42, "Ni_to_that_A": 4.37, "over_the_lowest_form_eV": {"r²SCAN": 0.05}}, {"form": "D", "Ni": {"height_A": -1.1, "neighbours_A": {"Si": [2.3], "Cu": [2.47, 2.47, 2.47, 2.49, 2.51, 2.54, 2.57, 2.57]}, "next_atom_beyond_those_A": 3.03, "Voronoi_volume_A3": 12.8, "from_the_nearest_Cu_site_A": 0.09, "Bader_charge_e": -0.24, "moment_muB": 0.0}, "emptiest_Cu_site_before_it_was_emptied": {"height_A": -1.07, "neighbours_A": {"Cu": [2.47, 2.51, 2.51, 2.54, 2.55, 2.56, 2.57, 2.57, 2.58], "Si": [2.6, 2.74]}, "next_atom_beyond_those_A": 3.11, "Voronoi_volume_A3": 12.4}, "nearest_atom_to_that_site_now_A": 2.42, "Ni_to_that_A": 2.55, "over_the_lowest_form_eV": {"r²SCAN": 0.16}}, {"form": "E", "Ni": {"height_A": -0.96, "neighbours_A": {"Si": [2.45, 2.55], "Cu": [2.49, 2.5, 2.53, 2.55, 2.55, 2.56, 2.62, 2.62]}, "next_atom_beyond_those_A": 3.03, "Voronoi_volume_A3": 12.8, "from_the_nearest_Cu_site_A": 0.16, "Bader_charge_e": -0.18, "moment_muB": 0.0}, "emptiest_Cu_site_before_it_was_emptied": {"height_A": -1.14, "neighbours_A": {"Si": [2.38], "Cu": [2.47, 2.5, 2.52, 2.52, 2.53, 2.54, 2.54, 2.57, 2.58]}, "next_atom_beyond_those_A": 3.06, "Voronoi_volume_A3": 12.3}, "nearest_atom_to_that_site_now_A": 2.34, "Ni_to_that_A": 2.36, "over_the_lowest_form_eV": {"r²SCAN": 0.27}}], "lowest_form_over_the_lowest_state_of_Ni_here_eV": {"r²SCAN": 0.95, "PBEsol": 1.08, "RPBE": 0.87}, "main_hops": [{"hop": 1, "between_forms": ["one that isn't listed", "one that isn't listed"], "atoms_that_move_A": [["Ni", 2.57]], "Ni_at_the_top": {"height_A": -1.04, "neighbours_A": {"Cu": [2.29, 2.37, 2.37], "Si": [2.31]}, "next_atom_beyond_those_A": 2.67, "Voronoi_volume_A3": 15.4, "Bader_charge_e": -0.07, "moment_muB": 0.31}, "top_over_the_lowest_form_eV": {"r²SCAN": 1.03}}, {"hop": 2, "between_forms": ["one that isn't listed", "one that isn't listed"], "atoms_that_move_A": [["Ni", 2.44]], "Ni_at_the_top": {"height_A": -0.9, "neighbours_A": {"Si": [2.28, 2.84], "Cu": [2.34, 2.35, 2.46, 2.74], "C": [2.68]}, "next_atom_beyond_those_A": 2.9, "Voronoi_volume_A3": 15.0, "Bader_charge_e": -0.08, "moment_muB": -0.0}, "top_over_the_lowest_form_eV": {"r²SCAN": 1.07}}, {"hop": 3, "between_forms": ["D", "E"], "atoms_that_move_A": [["Ni", 2.43]], "Ni_at_the_top": {"height_A": -1.19, "neighbours_A": {"Si": [2.27], "Cu": [2.31, 2.32, 2.38, 2.57, 2.61]}, "next_atom_beyond_those_A": 3.21, "Voronoi_volume_A3": 15.0, "Bader_charge_e": -0.21, "moment_muB": 0.3}, "top_over_its_two_ends_eV": {"r²SCAN": [0.92, 0.81]}, "top_over_the_lowest_form_eV": {"r²SCAN": 1.08}}], "lowest_route_along_[-101]": {"hops_in_a_repeat": 19, "repeat_A": {"[-101]": 2.53, "[1-21]": 8.76}, "highest_hop": 3, "migration_barrier_eV": {"r²SCAN": 1.08, "PBEsol": 1.12, "RPBE": 0.98}}, "lowest_route_along_[1-21]": {"hops_in_a_repeat": 19, "repeat_A": {"[-101]": 2.53, "[1-21]": 8.76}, "highest_hop": 3, "migration_barrier_eV": {"r²SCAN": 1.08, "PBEsol": 1.12, "RPBE": 0.98}}}, {"defect": "Ni as an interstitial, or on a site beside an interstitial Cu atom", "searched": {"PET-MAD": {"starts": 233, "forms": 87, "paths": 769}, "r²SCAN": {"forms": 5, "paths": 4, "further_tops_looked_at": 22}}, "forms": [{"form": "A", "Ni": {"height_A": -0.1, "neighbours_A": {"C": [1.95], "Cu": [2.16, 2.27, 2.27], "Si": [2.19, 2.22, 2.23]}, "next_atom_beyond_those_A": 2.82, "Voronoi_volume_A3": 10.2, "from_the_nearest_Cu_site_A": 1.43, "Bader_charge_e": -0.48, "moment_muB": 0.0}, "over_the_lowest_form_eV": {"r²SCAN": 0.0}}, {"form": "B", "Ni": {"height_A": -0.06, "neighbours_A": {"C": [1.93], "Cu": [2.18, 2.2, 2.39, 2.45], "Si": [2.19, 2.2, 2.21]}, "next_atom_beyond_those_A": 3.33, "Voronoi_volume_A3": 9.9, "from_the_nearest_Cu_site_A": 1.59, "Bader_charge_e": -0.51, "moment_muB": 0.0}, "over_the_lowest_form_eV": {"r²SCAN": 0.05}}, {"form": "C", "Ni": {"height_A": -0.93, "neighbours_A": {"Cu": [2.25, 2.37, 2.38, 2.42, 2.56, 2.63, 2.66, 2.82], "Si": [2.34, 2.78]}, "next_atom_beyond_those_A": 2.96, "Voronoi_volume_A3": 11.9, "from_the_nearest_Cu_site_A": 0.29, "Bader_charge_e": -0.2, "moment_muB": 0.0}, "Cu_atom_farthest_off_a_site": {"height_A": -0.2, "neighbours_A": {"C": [2.01], "Cu": [2.16, 2.25, 2.26], "Si": [2.27, 2.29, 2.29]}, "next_atom_beyond_those_A": 2.81, "Voronoi_volume_A3": 10.5, "from_the_nearest_Cu_site_A": 1.35}, "Ni_to_that_A": 3.69, "host_atoms_well_off_their_sites": 2, "over_the_lowest_form_eV": {"r²SCAN": 0.74}}], "lowest_form_over_the_lowest_state_of_Ni_here_eV": {"r²SCAN": 1.57, "PBEsol": 1.66, "RPBE": 1.22}, "main_hops": [{"hop": 1, "between_forms": ["C", "B"], "atoms_that_move_A": [["Ni", 1.96], ["Cu", 1.84], ["Cu", 1.28]], "Ni_at_the_top": {"height_A": -0.34, "neighbours_A": {"Si": [2.15, 2.28, 2.7], "Cu": [2.21, 2.29, 2.29, 2.51], "C": [2.35]}, "next_atom_beyond_those_A": 2.91, "Voronoi_volume_A3": 11.0, "Bader_charge_e": -0.36, "moment_muB": 0.0}, "top_over_its_two_ends_eV": {"r²SCAN": [0.56, 1.25]}, "top_over_the_lowest_form_eV": {"r²SCAN": 1.3}}], "lowest_route_along_[-101]": {"hops_in_a_repeat": 4, "repeat_A": {"[-101]": 8.85, "[1-21]": 2.19}, "highest_hop": 1, "migration_barrier_eV": {"r²SCAN": 1.3, "PBEsol": 1.3, "RPBE": 1.17}}, "lowest_route_along_[1-21]": {"hops_in_a_repeat": 4, "repeat_A": {"[-101]": 8.85, "[1-21]": 2.19}, "highest_hop": 1, "migration_barrier_eV": {"r²SCAN": 1.3, "PBEsol": 1.3, "RPBE": 1.17}}}], "result": {"in the perfect crystal": {"carried_in_r²SCAN_by": "Ni in place of Cu, with one Cu vacancy", "activation_energy_eV": {"r²SCAN": 2.28, "PBEsol": 2.38, "RPBE": 1.98}}, "along [-101]": {"carried_in_r²SCAN_by": "Ni in place of Cu, with one Cu vacancy", "activation_energy_eV": {"r²SCAN": 2.03, "PBEsol": 2.2, "RPBE": 1.84}}, "along [1-21]": {"carried_in_r²SCAN_by": "Ni in place of Cu, with one Cu vacancy", "activation_energy_eV": {"r²SCAN": 2.03, "PBEsol": 2.2, "RPBE": 1.84}}, "segregation_energy_eV_negative_if_bound": {"r²SCAN": -0.17, "PBEsol": -0.18, "RPBE": -0.15}, "easiest_top_over_the_lowest_state_in_the_perfect_crystal_eV": {"r²SCAN": 1.86, "PBEsol": 2.03, "RPBE": 1.69}, "easiest_direction_less_the_perfect_crystal_eV": {"r²SCAN": -0.25, "PBEsol": -0.18, "RPBE": -0.13}, "agreement": "The methods agree on the sign. In r²SCAN, PBEsol and RPBE the activation energy is lower along the interface. They span 0.12 eV, or 48% of the largest.", "with_the_segregation_energy_counted": {"about": "That difference plus the segregation energy is the change in the activation energy of the flux of Ni, while it's dilute and in equilibrium with the perfect crystal. A strongly bound one soon fills its sites, and then gains less.", "easiest_direction_less_the_perfect_crystal_eV": {"r²SCAN": -0.42, "PBEsol": -0.35, "RPBE": -0.28}, "agreement": "The methods agree on the sign. In r²SCAN, PBEsol and RPBE that flux has a lower activation energy along the interface. They span 0.14 eV, or 33% of the largest."}, "log10_rates": {"about": "The common logarithm of (kT/h) exp(−E/kT), per second, with that activation energy as E. The prefactor is assumed, and entropies and correlation are left out, so it may be off by a few powers of ten.", "at_100_C": {"easiest direction": {"r²SCAN": -14.5, "PBEsol": -16.8, "RPBE": -12.0, "spread": 4.8}, "perfect crystal": {"r²SCAN": -17.9, "PBEsol": -19.3, "RPBE": -13.9, "spread": 5.4}}, "at_400_C": {"easiest direction": {"r²SCAN": -2.1, "PBEsol": -3.3, "RPBE": -0.6, "spread": 2.7}, "perfect crystal": {"r²SCAN": -3.9, "PBEsol": -4.7, "RPBE": -1.7, "spread": 3.0}}}}, "structures": {"of": "Ni in place of Cu, with one Cu vacancy, at the interface, relaxed in r²SCAN", "cell_A": [[8.8487, 2.1895, 0.0], [-6.3205, 6.5684, 0.0], [0.0, 0.0, 24.6907]], "interface_at_z_A": 12.35, "symbols": "Si Si Si Si Si Si Si Si Si C C C C C C C C C Cu Cu Cu Cu Cu Cu Cu Cu Cu Cu Cu Cu Cu Si Si Si Si Si Si Si Si Si C C C C C C C C C Si Si Si Si Si Si Si Si Si C C C C C C C C C Si Si Si Si Si Si Si Si Si C C C C C C C C C Cu Cu Cu Cu Cu Cu Cu Cu Cu Cu Cu Cu Cu Cu Cu Cu Cu Cu Cu Cu Cu Cu Cu Cu Cu Cu Cu Cu Cu Cu Cu Cu Cu Cu Cu Cu Cu Cu Cu Cu Cu Cu Cu Cu Cu Cu Cu Cu Cu Cu Cu Cu Cu Cu Cu Cu Cu Cu Cu Cu Cu Cu Cu Cu Cu Cu Cu Cu Cu Cu Cu Cu Cu Cu Cu Cu Ni", "lowest_form_A": [[-2.1, 2.19, 21.06], [-6.31, 6.56, 21.04], [0.85, 2.91, 21.06], [-4.21, 4.38, 21.06], [-3.35, 7.3, 21.06], [3.8, 3.65, 21.06], [-1.25, 5.11, 21.08], [5.92, 1.46, 21.06], [1.69, 5.83, 21.06], [-0.83, 3.4, 21.69], [1.28, 1.2, 21.67], [2.11, 4.13, 21.62], [-2.94, 5.59, 21.69], [4.23, 1.94, 21.62], [5.06, 4.87, 21.62], [0.01, 6.33, 21.69], [7.19, 2.69, 21.67], [2.94, 7.06, 21.67], [5.03, 4.46, 23.58], [3.69, 6.58, 23.55], [-6.31, 6.56, 23.5], [-1.25, 2.24, 23.5], [-2.57, 4.43, 23.49], [-3.74, 6.54, 23.5], [1.32, 2.08, 23.55], [-0.01, 4.31, 23.49], [-1.18, 6.58, 23.49], [3.9, 2.17, 23.58], [2.48, 4.3, 23.58], [1.23, 6.54, 23.5], [6.4, 2.28, 23.55], [2.93, 0.76, 13.43], [-1.23, 5.15, 13.4], [-0.44, 8.03, 13.46], [0.83, 2.95, 13.44], [1.7, 5.87, 13.46], [-6.33, 6.58, 13.45], [3.79, 3.66, 13.45], [-4.23, 4.4, 13.42], [6.74, 4.38, 13.43], [4.21, 1.96, 14.1], [0.01, 6.34, 14.12], [7.15, 2.68, 14.1], [2.1, 4.16, 14.1], [2.95, 7.08, 14.12], [1.25, 1.24, 14.09], [5.06, 4.88, 14.08], [-2.94, 5.61, 14.04], [-0.86, 3.43, 14.08], [-2.94, 5.6, 15.97], [-0.85, 3.42, 15.99], [0.01, 6.34, 16.01], [1.26, 1.23, 15.99], [2.11, 4.15, 16.0], [2.95, 7.07, 16.0], [4.21, 1.96, 16.01], [5.06, 4.87, 15.99], [7.16, 2.68, 16.0], [-1.69, 6.82, 16.62], [0.42, 4.63, 16.63], [1.27, 7.55, 16.63], [2.53, 2.44, 16.63], [3.38, 5.36, 16.63], [-4.63, 6.1, 16.61], [5.48, 3.17, 16.62], [-2.53, 3.9, 16.61], [-0.42, 1.72, 16.61], [-2.53, 3.9, 18.52], [-0.42, 1.71, 18.51], [0.42, 4.62, 18.53], [-4.63, 6.09, 18.51], [2.53, 2.44, 18.53], [3.38, 5.36, 18.53], [-1.68, 6.82, 18.53], [5.48, 3.17, 18.52], [1.27, 7.55, 18.52], [-1.26, 5.11, 19.16], [0.84, 2.92, 19.15], [1.69, 5.84, 19.15], [-3.37, 7.3, 19.15], [3.8, 3.65, 19.14], [-4.21, 4.39, 19.15], [-0.41, 8.03, 19.15], [-2.1, 2.2, 19.14], [-6.31, 6.57, 19.14], [6.33, 3.65, 0.92], [5.06, 5.85, 0.91], [-5.03, 5.84, 0.91], [0.0, 1.44, 0.91], [-1.27, 3.63, 0.89], [-2.49, 5.84, 0.89], [2.57, 1.44, 0.92], [1.27, 3.6, 0.91], [0.03, 5.8, 0.88], [5.11, 1.44, 0.91], [3.81, 3.63, 0.92], [2.54, 5.8, 0.92], [1.3, 8.0, 0.91], [7.62, 2.89, 2.98], [-2.5, 2.9, 2.99], [-3.75, 5.09, 2.98], [1.3, 0.7, 2.98], [0.02, 2.88, 2.98], [-1.23, 5.07, 2.97], [-2.48, 7.26, 2.98], [2.56, 2.88, 2.99], [1.29, 5.06, 2.98], [0.04, 7.26, 2.98], [5.09, 2.89, 2.99], [3.82, 5.08, 2.99], [2.57, 7.26, 2.98], [-2.48, 4.34, 5.06], [-3.73, 6.53, 5.05], [1.31, 2.14, 5.05], [0.04, 4.32, 5.06], [-1.21, 6.52, 5.06], [3.84, 2.14, 5.05], [2.58, 4.32, 5.05], [1.31, 6.51, 5.04], [6.36, 2.14, 5.05], [5.1, 4.33, 5.06], [3.84, 6.52, 5.04], [-6.27, 6.52, 5.04], [-1.23, 2.14, 5.06], [-1.21, 3.58, 7.14], [-2.46, 5.79, 7.15], [2.6, 1.4, 7.13], [1.33, 3.56, 7.13], [0.06, 5.76, 7.13], [5.12, 1.4, 7.14], [3.85, 3.57, 7.14], [2.59, 5.75, 7.1], [1.32, 7.95, 7.08], [6.36, 3.58, 7.13], [5.12, 5.77, 7.13], [-4.99, 5.78, 7.09], [0.06, 1.39, 7.1], [0.07, 2.83, 9.18], [-1.2, 5.01, 9.23], [-2.43, 7.24, 9.24], [2.64, 2.82, 9.24], [1.34, 4.99, 9.17], [0.09, 7.2, 9.16], [5.12, 2.85, 9.24], [3.87, 5.02, 9.19], [2.61, 7.2, 9.11], [7.65, 2.83, 9.13], [-2.47, 2.86, 9.22], [-3.7, 5.04, 9.17], [1.35, 0.65, 9.14], [1.33, 2.12, 11.26], [0.04, 4.27, 11.31], [-1.18, 6.41, 11.28], [2.66, 4.28, 11.32], [1.39, 6.43, 11.18], [6.41, 2.04, 11.22], [5.17, 4.28, 11.35], [3.95, 6.49, 11.18], [-6.24, 6.46, 11.13], [-1.22, 2.08, 11.21], [-3.72, 6.49, 11.21], [3.92, 2.04, 11.58]], "top_of_the_easiest_route_A": [[-2.1, 2.19, 21.06], [-6.31, 6.56, 21.04], [0.85, 2.91, 21.06], [-4.21, 4.38, 21.06], [-3.35, 7.3, 21.06], [3.8, 3.65, 21.06], [-1.25, 5.11, 21.08], [5.92, 1.46, 21.06], [1.69, 5.83, 21.06], [-0.83, 3.4, 21.69], [1.28, 1.2, 21.67], [2.11, 4.13, 21.62], [-2.94, 5.59, 21.69], [4.23, 1.94, 21.62], [5.06, 4.87, 21.62], [0.01, 6.33, 21.69], [7.19, 2.69, 21.67], [2.94, 7.06, 21.67], [5.03, 4.46, 23.58], [3.69, 6.58, 23.55], [-6.31, 6.56, 23.5], [-1.25, 2.24, 23.5], [-2.57, 4.43, 23.49], [-3.74, 6.54, 23.5], [1.32, 2.08, 23.55], [-0.01, 4.31, 23.49], [-1.18, 6.58, 23.49], [3.9, 2.17, 23.58], [2.48, 4.3, 23.58], [1.23, 6.54, 23.5], [6.4, 2.28, 23.55], [2.94, 0.74, 13.45], [-1.3, 5.12, 13.42], [-0.42, 8.01, 13.45], [0.83, 2.94, 13.39], [1.71, 5.84, 13.45], [-6.31, 6.57, 13.44], [3.8, 3.66, 13.48], [-4.19, 4.38, 13.47], [6.75, 4.37, 13.45], [4.22, 1.94, 14.11], [0.01, 6.3, 14.08], [7.17, 2.66, 14.1], [2.11, 4.13, 14.11], [2.96, 7.06, 14.11], [1.26, 1.24, 14.08], [5.07, 4.87, 14.12], [-2.96, 5.61, 14.13], [-0.85, 3.42, 14.09], [-2.95, 5.6, 16.01], [-0.84, 3.41, 15.99], [0.0, 6.32, 15.99], [1.26, 1.23, 15.98], [2.11, 4.14, 16.0], [2.96, 7.06, 16.0], [4.22, 1.95, 16.01], [5.07, 4.86, 16.02], [7.17, 2.67, 15.99], [-1.68, 6.81, 16.63], [0.43, 4.62, 16.63], [1.27, 7.54, 16.62], [2.53, 2.43, 16.63], [3.38, 5.35, 16.63], [-4.64, 6.09, 16.63], [5.49, 3.16, 16.63], [-2.52, 3.9, 16.64], [-0.42, 1.7, 16.61], [-2.52, 3.89, 18.54], [-0.42, 1.7, 18.51], [0.43, 4.62, 18.53], [-4.63, 6.08, 18.52], [2.54, 2.43, 18.53], [3.38, 5.35, 18.53], [-1.67, 6.81, 18.53], [5.49, 3.16, 18.53], [1.27, 7.54, 18.52], [-1.26, 5.11, 19.17], [0.85, 2.91, 19.15], [1.69, 5.84, 19.15], [-3.36, 7.29, 19.15], [3.8, 3.65, 19.14], [-4.21, 4.38, 19.15], [-0.41, 8.03, 19.15], [-2.09, 2.19, 19.15], [-6.32, 6.57, 19.14], [6.32, 3.66, 0.91], [5.05, 5.86, 0.91], [-5.04, 5.85, 0.9], [-0.0, 1.45, 0.9], [-1.27, 3.64, 0.88], [-2.5, 5.85, 0.88], [2.56, 1.45, 0.92], [1.26, 3.61, 0.91], [0.02, 5.81, 0.88], [5.1, 1.45, 0.91], [3.81, 3.64, 0.92], [2.53, 5.81, 0.91], [1.29, 8.01, 0.9], [7.6, 2.9, 2.97], [-2.52, 2.91, 2.97], [-3.77, 5.11, 2.97], [1.29, 0.72, 2.97], [0.01, 2.9, 2.97], [-1.24, 5.1, 2.96], [-2.49, 7.29, 2.98], [2.55, 2.9, 2.99], [1.28, 5.08, 2.97], [0.03, 7.27, 2.97], [5.08, 2.9, 2.99], [3.81, 5.1, 2.99], [2.55, 7.28, 2.97], [-2.51, 4.37, 5.04], [-3.75, 6.56, 5.04], [1.29, 2.17, 5.04], [0.03, 4.35, 5.04], [-1.22, 6.55, 5.05], [3.83, 2.17, 5.05], [2.56, 4.35, 5.05], [1.3, 6.53, 5.04], [6.35, 2.16, 5.04], [5.08, 4.36, 5.05], [3.82, 6.55, 5.04], [-6.29, 6.54, 5.02], [-1.25, 2.17, 5.03], [-1.25, 3.63, 7.09], [-2.47, 5.83, 7.12], [2.58, 1.45, 7.12], [1.3, 3.61, 7.12], [0.05, 5.8, 7.13], [5.11, 1.44, 7.12], [3.82, 3.62, 7.15], [2.56, 5.8, 7.11], [1.3, 7.98, 7.08], [6.34, 3.63, 7.1], [5.08, 5.82, 7.11], [-5.01, 5.82, 7.08], [0.03, 1.41, 7.05], [-0.02, 2.82, 9.05], [-1.17, 5.06, 9.22], [-2.44, 7.3, 9.19], [2.53, 2.88, 9.29], [1.31, 5.02, 9.22], [0.07, 7.25, 9.16], [5.09, 2.91, 9.21], [3.85, 5.1, 9.19], [2.59, 7.27, 9.12], [7.61, 2.87, 9.11], [-2.51, 2.91, 9.18], [-3.71, 5.12, 9.16], [1.31, 0.72, 9.12], [-1.18, 6.54, 11.3], [3.83, 2.24, 11.38], [2.78, 4.51, 11.37], [1.38, 6.49, 11.19], [6.38, 2.1, 11.22], [5.2, 4.4, 11.37], [3.97, 6.67, 11.21], [-6.24, 6.59, 11.12], [-1.24, 2.12, 11.19], [-2.36, 4.4, 11.29], [-3.73, 6.69, 11.19], [0.81, 3.33, 11.15]]}, "run_times": ["search for forms and paths on the learned potential PET-MAD, 25 runs (107 to 164 atoms): 2 to 5,309 s each on 8 vCPUs (AMD EPYC, Intel Xeon).", "search for forms and paths on the learned potential PET-MAD, 2 runs (162 to 164 atoms): 1,284 to 7,226 s each on 16 vCPUs (Intel Xeon).", "force constants on the learned potential PET-MAD, from which DFT's optimiser starts, 24 runs (162 to 164 atoms): 47 to 237 s each on 8 vCPUs (AMD EPYC, Intel Xeon).", "r²SCAN relaxations of forms, paths and saddles in the DFT code, 32 runs (162 to 164 atoms): 14 to 216 s each on one H100.", "r²SCAN single point, with a search for lower electronic states, in the DFT code, 15 runs (162 to 164 atoms): 35 to 78 s each on one H100.", "PBEsol stresses of the perfect crystal, for its lattice, in the DFT code (1 atoms): 4 s on 16 vCPUs (AMD EPYC).", "PBEsol single point, with a search for lower electronic states, in the DFT code, 13 runs (107 to 164 atoms): 22 to 37 s each on one H100.", "RPBE stresses of the perfect crystal, for its lattice, in the DFT code (1 atoms): 5 s on 16 vCPUs (AMD EPYC).", "RPBE single point, with a search for lower electronic states, in the DFT code, 13 runs (107 to 164 atoms): 24 to 40 s each on one H100.", "r²SCAN single point, with a search for lower electronic states, in the DFT code, 6 runs (107 to 163 atoms): 26 to 51 s each on one H200.", "PBEsol single point, with a search for lower electronic states, in the DFT code (163 atoms): 28 s on one H200.", "RPBE single point, with a search for lower electronic states, in the DFT code (163 atoms): 33 s on one H200.", "r²SCAN relaxations of forms, paths and saddles in the DFT code, 8 runs (107 to 108 atoms): 525 to 1,811 s each on 8 vCPUs (AMD EPYC, Intel Xeon).", "r²SCAN single point, with a search for lower electronic states, in the DFT code (108 atoms): 338 s on 16 vCPUs (AMD EPYC).", "PBEsol single point, with a search for lower electronic states, in the DFT code (108 atoms): 364 s on 8 vCPUs (AMD EPYC).", "RPBE single point, with a search for lower electronic states, in the DFT code (108 atoms): 389 s on 8 vCPUs (AMD EPYC)."]}